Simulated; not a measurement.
{"formula": "CsRb2AlS3", "space_group": "C2/m", "property": "refractive index and optical absorption", "method": {"name": "r²SCAN+rVV10 by independent particles, moved to HSE06's gap, without excitons, local fields, phonons or spin–orbit coupling", "program": "dft", "known_error": "In our tests on 54 crystals with direct gaps over 1.2 eV, it missed the refractive index measured below the gap by 3% on average, while Abbe numbers were about a quarter too high, and absorption near the edge was often only half the measured."}, "notes": ["The onsets share the error of HSE06's gap. In our tests on 150 semiconductors to which it gave 1 to 4 eV, HSE06 missed the measured gap by 0.3 eV on average, and was up to about 1 eV too narrow in ionic ones.", "The remaining notes are on the crystal's structure and ground state.", "The gap in r²SCAN+rVV10 is typically 20 to 30% too narrow, by our tests."], "values": {"refractive_index_at_long_wavelengths": 1.88, "electronic_permittivity": 3.53, "refractive_index_at_589_nm": 1.93, "refractive_index_at_589_nm_by_polarisation": {"at 35° from c": 1.91, "along b": 1.94, "at 50° from a": 1.95}, "birefringence_at_long_wavelengths": 0.04, "birefringence_at_589_nm": 0.048, "abbe_number": 23, "onset_of_direct_absorption_at_1_per_μm_eV": 4.35, "onset_above_band_gap_eV": 0.49, "onset_of_direct_absorption_at_10_per_μm_eV": 4.63, "direct_absorption_at_589_nm_per_μm": 0, "efficiency_of_an_ideal_solar_cell_0.5_μm_thick_by_direct_absorption_percent": 0.0}, "structure": {"cell": {"a": 8.644, "b": 13.082, "c": 8.068, "beta": 105.12}, "sites": [["Cs", "4g", 0, 0.2225, 0], ["Rb", "4h", 0, 0.3214, 0.5], ["Rb", "4i", 0.1123, 0, 0.356], ["Al", "4i", 0.3458, 0, 0.844], ["S", "4i", 0.3817, 0, 0.1396], ["S", "8j", 0.2218, 0.1386, 0.7135]], "relaxed_in": "r²SCAN+rVV10", "starting_structure": "a calculated one, made by putting other elements into a structure from the Materials Project or the Crystallography Open Database and relaxing it with the learned potential PET-OMat"}, "ground_state": {"method": "r²SCAN+rVV10", "program": "dft", "energy_above_hull_meV_per_atom": 0, "magnetic_order": "none"}, "notes_on_the_results": {"notes": ["Every transition is moved up by 0.60 eV, which makes the least direct gap 3.86 eV, as in HSE06. That is also its band gap.", "The transition across r²SCAN+rVV10's least direct gap, at Γ, is forbidden or nearly so: its Kane energy 2|p|²/m is under 0.01 eV. The first transition at that point whose mean Kane energy is 1 eV or more lies 0.47 eV higher.", "Direct absorption that is under 1 per μm, but can still matter in a thick piece, begins at the least direct gap of 3.86 eV.", "Some polarisation reaches 1 per μm at 4.27 eV, and at 4.59 eV all of them do, a spread of 0.32 eV. The first polarisation lies along b and the last at 34° from c, 90° apart.", "Up to 11 eV, the mean ε₂, smoothed by 0.1 eV, has a peak of 5.1 at 7.0 eV."]}, "run_times": {"this_property": ["HSE06 single point with band energies (14 atoms, 18 k-points, bands at 6 k-points): 15 s on 16 vCPUs (Intel Xeon).", "r²SCAN+rVV10 single point with independent-particle optics (14 atoms, 45 k-points, 125 bands, k·p interpolation between the k-points): 2.2 min on 4 vCPUs (Intel Xeon).", "r²SCAN+rVV10 single point with independent-particle optics (14 atoms, 45 k-points, 1 k-point for the optics, 32 empty bands): 59 s on 4 vCPUs (Intel Xeon).", "Together these used 17 vCPU-minutes."]}}